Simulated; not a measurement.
{"formula": "CoCuAs", "space_group": "P4/nmm", "property": "magnetic ordering temperature, exchange couplings and magnons", "method": {"name": "r²SCAN linear response, with a classical Monte Carlo", "program": "The DFT code and UppASD 6.0.2"}, "notes": ["The spins are turned slightly, with all the electrons free to relax, and the energy is mapped on E = −Σ J e·e over pairs of unit vectors, so a positive J favours parallel spins.", "The model leaves out anisotropy, which can hold a collinear order against a small gain.", "The Curie–Weiss temperature is much rougher than an ordering temperature, and can have the wrong sign where couplings compete.", "A coupling's neighbours are the number of such pairs that an atom of its first site has, on average.", "The remaining notes are on the crystal's structure and ground state.", "r²SCAN puts the magnetic metals Cr, Fe and Co too low in energy beside many of their compounds, so one that has been made can seem unstable, most of all where that element is among its competing phases.", "r²SCAN can give a metal moments that are too large, or that the real one lacks, and can choose the wrong order."], "caution": "Some of these results are doubtful; see the notes after them.", "structure": {"origin_choice": 2, "cell": {"a": 3.743, "c": 5.608}, "sites": [["Co", "2a", 0.75, 0.25, 0], ["Cu", "2c", 0.25, 0.25, 0.3174], ["As", "2c", 0.25, 0.25, 0.7452]], "relaxed_in": "r²SCAN", "starting_structure": "a calculated one from the Alexandria database"}, "values": {"curie_temperature_K": null, "mean_field_temperature_K": null, "curie_weiss_temperature_K": 54, "model_keeps_the_order": false, "magnon_bandwidth_meV": null, "mean_spins_with_what_they_induce_μB": {"Co": 0.62}, "chief_couplings": [{"pair": "Co–Co", "distance_Å": 2.65, "neighbours": 4, "J_meV": -2.99}, {"pair": "Co–Co", "distance_Å": 3.74, "neighbours": 4, "J_meV": 0.04}, {"pair": "Co–Co", "distance_Å": 5.61, "neighbours": 2, "J_meV": 1.0}, {"pair": "Co–Co", "distance_Å": 5.92, "neighbours": 8, "J_meV": 0.35}, {"pair": "Co–Co", "distance_Å": 6.2, "neighbours": 8, "J_meV": 0.25}, {"pair": "Co–Co", "distance_Å": 6.74, "neighbours": 8, "J_meV": 0.87}, {"pair": "Co–Co", "distance_Å": 7.71, "neighbours": 8, "J_meV": 0.36}, {"pair": "Co–Co", "distance_Å": 7.94, "neighbours": 4, "J_meV": 1.45}]}, "ground_state": {"method": "r²SCAN", "program": "dft", "energy_above_hull_meV_per_atom": 97, "magnetic_order": "ferromagnetic"}, "notes_on_the_results": {"notes": ["In this calculation it is a metal.", "All of one atom's couplings add up to: Co +14.1 meV. The model fades them out between 12 and 24 Å, and each sum is of the faded ones, though the chief couplings are given whole. Couplings that aren't listed change these sums markedly.", "Cooled in UppASD, the model ends in a spiral with a period of about 4.4 Å, 1.2 meV per spin below this order. That gain is 14.8% of the cooled state's energy. In that state the Co–Co pairs at 2.65 Å that are parallel in this order have a mean cosine of −0.75, and the Co–Co pairs at 7.94 Å that are parallel in this order have a mean cosine of 0.00.", "In a classical Monte Carlo (UppASD) the cooled state orders at 42 K, against 64 K in mean field. Since that state isn't the collinear order that was calculated, neither of its temperatures is given as a value. Couplings from small turns may not hold so far from the calculated order, so they suggest only that turning some spins would lower it. Moments this small change their size as they turn, which the model leaves out, so the temperatures may be wrong by a factor of two or more.", "The response is on a k-mesh of 1,521 points, with a smearing of 0.1 eV.", "A metal's distant couplings converge slowly. In our test on 142 metals of up to 16 atoms, by the force theorem, a k-mesh 1.5 times as fine, with the couplings faded out by 36 Å, changed the mean-field temperature by a median 1%. It changed those stiffnesses and magnon speeds that we would give as values by a median 3%, and one in ten by over 14%, and it reversed the order's stability against small turns in 9 of the metals."]}, "run_times": {"this_property": ["r²SCAN single point (6 atoms, 245 k-points, spin-polarised, light settings): 10 s on 4 vCPUs (Intel Xeon).", "r²SCAN single point with exchange couplings (6 atoms, 1,521 k-points, spin-polarised): 11 min on 8 vCPUs (Intel Xeon).", "UppASD, classical Heisenberg Monte Carlo temperature scan with the model's ground state (2 spins and 1,484 couplings per cell, supercells of some thousands of spins): 7.8 min on 4 vCPUs (AMD EPYC).", "Together these used 2.0 vCPU-hours."]}}